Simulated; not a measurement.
{"formula": "PtAu2Zn6", "space_group": "Fmmm", "property": "Bader charges", "method": {"name": "r²SCAN, with Bader's analysis of the density", "program": "our DFT code", "known_error": "In our tests on over 100 crystals, our DFT code's and VASP's mean charges of an element differed by 0.01 e in the median, and by about 0.3 e at most, in perchlorates, where our DFT code's match a calculation with all the electrons."}, "notes": ["A Bader charge is not an oxidation state: in a salt it's usually smaller, and in an alloy it also counts how the atoms share the space.", "Our own script averages the atoms' charges, and gives any maximum of the density on a bond between two like atoms of a non-metal or metalloid to those atoms.", "Electrons between the atoms, as in an electride, count as an atom's unless the density has a maximum there.", "The values leave out spin–orbit coupling."], "structure": {"cell": {"a": 4.606, "b": 8.355, "c": 13.842}, "sites": [["Pt", "4a", 0, 0, 0], ["Au", "8i", 0, 0, 0.3371], ["Zn", "8h", 0, 0.3281, 0], ["Zn", "16m", 0, 0.1667, 0.1662]], "relaxed_in": "r²SCAN", "starting_structure": "a calculated one from the Alexandria database"}, "values": {"mean_charges_e": {"Pt": -0.97, "Au": -0.78, "Zn": 0.42}, "mean_basin_volumes_Å3": {"Pt": 20.4, "Au": 20.1, "Zn": 12.1}}, "ground_state": {"method": "r²SCAN", "program": "our DFT code", "energy_above_hull_meV_per_atom": 47, "magnetic_order": "none"}, "run_times": {"this_property": ["Our DFT code, r²SCAN single point with Bader charges (9 atoms, 648 k-points): 38 s on 4 vCPUs (AMD EPYC)."]}}